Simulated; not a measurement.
{"formula": "Cr2NiRh6", "space_group": "C2/m", "property": "magnetocrystalline anisotropy and orbital moments", "method": {"name": "r²SCAN with spin–orbit coupling, in the projected form, by second variation, summed by tetrahedra", "program": "dft", "known_error": "On 20 ferromagnetic metals in our tests, given their measured structures and orders, it had the measured easy direction for 16 and the anisotropy constant within a factor of two for 10, but another order can reverse its sign. r²SCAN has no unique form for spins that can tilt. On 60 random magnets with small cells, in the DFT code but with smearing, older PAW data and coarser k-meshes, the spin–orbit part in its multicollinear form, which we trust less, differed from the projected form's by a median of 21%, and had the other sign for 6. In the projected form, second variation came within 10% of self-consistent runs for 56 of the 58 of those that had both."}, "notes": ["The anisotropy is for 0 K, and includes the dipolar energy. We haven't tested the orbital moments against measurements.", "An element's sites are numbered as they come in the structure.", "The remaining notes are on the crystal's structure and ground state.", "r²SCAN puts the magnetic metals Cr, Fe and Co too low in energy beside many of their compounds, so one that has been made can seem unstable, most of all where that element is among its competing phases.", "r²SCAN can give a metal moments that are too large, or that the real one lacks, and can choose the wrong order."], "values": {"anisotropy_constant_MJ_per_m3": 0.9, "anisotropy_energy_meV_per_magnetic_atom": 0.22, "easy_axis": "[−0.87 0 1]", "hard_axis": "b", "direction_is_clear_of_the_k_point_error": true, "spin_magnetisation_T": 0.19, "orbital_moments_μB": {"spins along [−0.87 0 1]": {"Cr": 0.008, "Ni": 0.067, "Rh1": 0.047, "Rh2": 0.043, "Rh3": 0.05}, "spins along [101]": {"Cr": 0.014, "Ni": 0.059, "Rh1": 0.046, "Rh2": 0.039, "Rh3": 0.057}}}, "structure": {"cell": {"a": 8.35, "b": 3.794, "c": 7.952, "beta": 107.45}, "sites": [["Cr", "4i", 0.3338, 0, 0.7812], ["Ni", "2a", 0, 0, 0], ["Rh", "4i", 0.0009, 0, 0.3299], ["Rh", "4i", 0.3322, 0, 0.4429], ["Rh", "4i", 0.3355, 0, 0.1065]], "relaxed_in": "r²SCAN", "starting_structure": "a calculated one from the Alexandria database"}, "ground_state": {"method": "r²SCAN", "program": "dft", "energy_above_hull_meV_per_atom": 64, "magnetic_order": "ferrimagnetic"}, "notes_on_the_results": {"notes": ["In the calculated order, spins are opposed in all of the Cr–Ni pairs at 2.67 Å and in all at 3.70 Å. The real crystal's pattern can be another.", "Spin–orbit coupling is added to the collinear state by second variation. In r²SCAN the spin moments within atomic spheres are Cr 2.70, Ni −0.82, Rh1 −0.52, Rh2 −0.50, Rh3 −0.57 μB. The magnetic atoms are taken to be those of Cr and Ni.", "The easiest direction is [−0.87 0 1]. Spins along [101] cost 0.225 meV per magnetic atom more, and along b, the hardest, 0.274. The barrier between the first two is K = 0.90 MJ/m³, to within about 0.04 from the k-points and how they are summed.", "In meV per magnetic atom, the energy along [101] less that along [−0.87 0 1] is made of +0.231 from spin–orbit coupling in second variation with smearing, −0.005 from removing the smearing and −0.002 from the dipolar fields between the atoms (without a sample's shape). Half the change in each element's spin–orbit energy is Cr +0.033, Ni +0.043, Rh +0.137. That splits what two elements cause together equally between them, and would add up to the first part if second order were exact.", "Orbital moments are means over a site's atoms, projected on orthogonalised (Löwdin) atomic orbitals, in second variation, and positive where parallel to the atom's spin.", "The anisotropy field 2|K|/M would be 11.7 T and the hardness 5.52, but no field, magnetic hardness or energy product is given as a value where μ₀M is under 0.2 T.", "The dipolar part is summed over the spin density of the run without spin–orbit coupling. It leaves out each atom's field on itself, taking an atom to be all the points that lie nearest to it.", "In its projected form, r²SCAN sees the spin density only along the direction that is being tested, so a tilt of the spins away from that direction has no exchange field.", "The finest k-mesh has 10,935 points. The directions' energies are summed on it by tetrahedra, which have no smearing but converge more slowly with the k-mesh. The density, the spin and orbital moments and the elements' shares have a Gaussian smearing of 0.1 eV. The PAW data and the cutoff, of 528 eV, are the defaults of the DFT code."]}, "run_times": {"this_property": ["r²SCAN single point (9 atoms, 405 k-points, spin-polarised): 24 s on 8 vCPUs (Intel Xeon).", "NumPy and SciPy, dipolar sum over the spin density: 3 s on 8 vCPUs (Intel Xeon).", "r²SCAN single point with force-theorem magnetic anisotropy, continued from the converged state, 2 runs (9 atoms, 405 k-points, spin-polarised): 4.6 min (3,240-point k-mesh for the non-self-consistent bands) and 13 min (10,935-point k-mesh for the non-self-consistent bands) on 8 vCPUs (Intel Xeon).", "Together these used 2.4 vCPU-hours."]}}